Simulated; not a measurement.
{"material": "amorphous SiO₂/largely crystalline HfO₂ with an oxide layer of 50% Nb and 50% Tm, at 10.9×10¹⁴ cations/cm²", "family": "thinner and thicker dipole layers between amorphous silica and largely crystalline hafnia", "design": {"dopant": "Nb", "codopant": "Tm", "share": 50, "cations": 12}, "added_cations_1e14_per_cm2": {"Nb": 5.44, "Tm": 5.44}, "method": "Learned potentials made this structure. NEP89 quenched the two films, and PET-MAD relaxed them, and then, with every mass set to 25 u, melted the middle of the stack at 5000 K, held it at 3200 K for 4.5 ps, cooled it to 1400 K in 9 ps and then to 100 K, and relaxed it. r²SCAN in our DFT code at 500 eV (PAW, Γ point, dipole correction) then relaxed it for up to 12 steps, towards 0.12 eV/Å. Atoms tagged 0 stayed where the potentials put them, and those tagged 2 moved as one body. The undoped stacks' and crystalline oxides' values were calculated beforehand in our DFT code, with the same PAW files. A threshold shift is the vacuum step of a blank, which is the same stack with a layer of HfO₂, less this stack's. The learned potential is poor for open 4f shells, so it melted Lu in place of Tm, and only the DFT relaxation tells the two apart. There Tm is trivalent, with its 4f electrons held in the core, so their levels are left out of the gap. The blank's layer has as many cations as this one. What HSE06 adds to the blank is taken from a blank with eight. No cell was tested for whether bonds still join the silica to the hafnia.", "check_against_measurements": "At this dose the method failed its check. With La, Al and Y, mean shifts from the blank were 0.37 V off, where predicting no shift gives 0.29, though the three came out in the measured order. From the stack with no layer, which wasn't the check's zero, they were 0.20 V off. The measured values were interpolated or scaled from other doses, and the other elements and quantities are unchecked at this one. No measured shift was compared for Nb. No measured shift was compared for Tm.", "limits": "There is no silicon channel, gate metal or fixed charge, and the layer was put at the interface by hand. The potentials have no explicit long-range electrostatics. PET-MAD's energies favour large dipoles more than r²SCAN's do, so it probably exaggerates differences between layers. The slab's free faces can set its gap. The melt's height is fixed by an assumed volume for each oxide, which the added thickness mostly repeats.", "note": "This is one small glass. Its step scatters from glass to glass by 0.6 to 1.2 V, depending on the layer, so only the mean of many is a prediction. A state's shares are as our DFT code divides it among the atoms, and another division would give other shares.", "caution": "Some of these results are doubtful; see the notes after them.", "zero_of_the_shifts": "The blank only adds HfO₂ to HfO₂, which should shift nothing, yet its vacuum step lies 0.41 ± 0.05 V from that of the stack with no layer, for an unknown cause. So the zero of these shifts is unsure by about that much, and those from the blank were mostly more negative than the measured ones. This layer's mean shift is negative from the blank and positive from the stack with no layer, so the calculation doesn't show which way it moves a threshold.", "threshold_shift_of_all_cells_V": {"mean": -0.107, "standard_error": 0.078, "cells": 128, "mean_from_the_stack_with_no_layer": 0.303}, "r2SCAN": {"vacuum_step_hafnia_less_silica_eV": -1.172, "slab_gap_eV": 3.269, "highest_filled_state_shares": {"Si": 0.0, "O": 0.95, "Hf": 0.03, "Nb": 0.02, "Tm": 0.01}, "lowest_empty_state_shares": {"Si": 0.0, "O": 0.33, "Hf": 0.03, "Nb": 0.62, "Tm": 0.01}, "threshold_shift_V": -0.548, "largest_force_left_eV_per_angstrom": 0.099, "dopants": {"Nb": {"effective_coordination_number": 5.16, "oxygen_bond_angstrom": 1.952, "share_of_its_oxygens_on_Si": 0.19, "share_of_its_oxygens_on_Hf": 0.59}, "Tm": {"effective_coordination_number": 5.05, "oxygen_bond_angstrom": 2.208, "share_of_its_oxygens_on_Si": 0.39, "share_of_its_oxygens_on_Hf": 0.39}}, "Si_O_Si_bridges": 42, "oxygens_on_one_Si": 12, "O_O_bonds": 0}, "structure_from_the_learned_potentials": {"cell_angstrom": [10.5, 10.5, 31.0], "elements": "Si O O Si Si O O O O Si O O O Si O Si O Si O O O O Si O Si Si Si Si O O Si O O O Si Si Si Si O O O O Si O O O Si O O O O O O O O Si O O O O O O O O O Si O Si O Si O Si O O O Hf O O Hf O Hf Hf Hf O O Hf Hf O Hf O O O Hf O Hf O O O O O Hf Hf O O Hf O Hf O O O O O O Hf Hf O O Hf O O O O O Hf O Hf O O O Hf O Hf O O O Hf Hf O O Hf O O O O O Nb Tm O O Nb O O Tm O O Tm O Tm O O Nb Nb O O O O O O O O Tm O O Nb O Nb O O O Tm", "tags": "011110101110101011011100011100110011010010000101001111111101111000100001212211212121211222211211112122212211112111122122121122222212211212112121111111111111111111111111111111111111", "positions_angstrom": [[6.169, 8.598, 8.51], [0.828, 10.136, 11.508], [9.821, 3.131, 9.852], [9.812, 9.933, 10.941], [7.677, 3.094, 12.624], [3.147, 6.063, 6.751], [2.541, 5.297, 11.003], [7.966, 6.501, 6.007], [5.307, 8.195, 9.863], [7.311, 0.272, 12.271], [6.913, 0.206, 16.741], [3.481, 0.656, 8.17], [2.82, 4.116, 13.288], [1.668, 5.991, 7.441], [6.25, 10.075, 11.31], [1.436, 3.488, 6.142], [6.948, 3.983, 18.185], [2.679, 2.513, 13.391], [7.749, 8.847, 8.701], [7.128, 2.758, 15.46], [4.908, 1.348, 10.155], [1.624, 7.65, 11.414], [9.06, 3.06, 6.487], [9.16, 4.525, 7.132], [2.323, 1.757, 8.358], [9.872, 4.216, 11.06], [3.645, 4.858, 12.074], [1.472, 6.355, 10.466], [2.502, 4.258, 5.129], [5.231, 5.897, 5.351], [8.578, 7.668, 9.512], [8.318, 4.304, 11.679], [0.892, 1.212, 8.88], [1.892, 6.64, 8.921], [5.056, 8.975, 11.284], [10.372, 3.132, 13.858], [6.396, 6.218, 6.495], [2.052, 9.13, 11.926], [6.425, 4.864, 7.432], [9.197, 1.808, 7.521], [6.978, 0.292, 13.88], [5.918, 7.503, 7.35], [6.14, 3.351, 6.855], [2.119, 2.193, 6.806], [5.834, 2.175, 7.924], [2.853, 2.812, 9.467], [3.899, 4.96, 5.778], [2.575, 10.067, 18.809], [10.445, 3.09, 5.547], [4.702, 3.563, 6.106], [2.226, 9.193, 13.56], [2.932, 1.811, 11.952], [0.004, 5.622, 10.581], [0.211, 3.774, 12.388], [4.622, 5.922, 12.658], [3.825, 2.4, 10.706], [4.536, 3.727, 11.271], [9.229, 0.566, 9.926], [7.493, 2.953, 5.972], [6.08, 7.968, 15.428], [7.673, 6.894, 10.575], [9.789, 8.488, 10.236], [8.899, 2.414, 13.553], [9.209, 6.753, 8.339], [0.376, 6.528, 6.52], [5.028, 0.92, 8.589], [8.77, 10.056, 12.187], [9.854, 1.72, 9.003], [5.696, 10.062, 8.089], [9.309, 6.097, 6.89], [1.32, 4.409, 7.501], [7.571, 7.308, 15.282], [7.424, 10.09, 24.054], [5.93, 6.073, 21.635], [2.17, 2.354, 25.819], [5.674, 3.726, 24.344], [9.176, 1.044, 22.04], [7.445, 8.99, 20.174], [3.926, 6.31, 25.447], [1.998, 1.169, 21.768], [2.173, 3.724, 24.346], [10.285, 1.696, 18.023], [9.173, 8.976, 24.347], [7.744, 4.05, 20.524], [5.676, 5.164, 25.87], [5.442, 9.503, 19.937], [0.429, 7.609, 21.805], [7.422, 7.564, 23.862], [0.426, 6.311, 25.447], [0.421, 7.563, 23.862], [9.173, 7.606, 25.82], [5.68, 3.155, 22.23], [9.725, 8.477, 17.498], [5.675, 10.414, 25.869], [6.561, 1.962, 18.284], [1.004, 8.654, 16.781], [3.73, 7.163, 16.228], [7.522, 1.21, 20.035], [2.17, 7.604, 25.822], [9.746, 3.956, 18.292], [2.173, 8.975, 24.348], [7.425, 6.311, 25.446], [3.918, 7.563, 23.863], [9.501, 10.244, 18.408], [0.424, 1.062, 25.444], [0.423, 10.089, 24.056], [0.418, 2.528, 21.727], [3.772, 8.256, 20.246], [2.198, 3.605, 22.202], [0.457, 9.107, 20.428], [0.42, 2.313, 23.86], [7.865, 6.64, 13.889], [9.692, 6.737, 18.5], [7.609, 2.433, 21.753], [7.468, 7.442, 21.56], [9.173, 10.414, 25.87], [3.917, 2.313, 23.861], [4.044, 6.992, 21.823], [0.425, 4.84, 24.057], [2.174, 10.413, 25.87], [2.222, 8.702, 22.304], [5.671, 2.356, 25.815], [5.215, 0.453, 18.629], [9.128, 10.274, 20.538], [2.176, 5.163, 25.871], [3.924, 1.062, 25.445], [9.171, 2.356, 25.816], [3.924, 4.839, 24.056], [5.671, 7.605, 25.818], [9.174, 3.727, 24.344], [10.107, 3.965, 15.179], [7.424, 1.062, 25.443], [3.923, 10.089, 24.057], [0.002, 1.515, 19.964], [0.312, 4.36, 20.496], [5.673, 8.977, 24.346], [3.848, 2.428, 21.47], [7.419, 2.315, 23.859], [8.49, 2.05, 17.255], [2.397, 10.029, 20.79], [9.175, 5.164, 25.87], [9.104, 8.773, 22.188], [7.424, 4.842, 24.054], [5.004, 5.589, 18.448], [1.195, 2.062, 14.001], [9.142, 5.255, 19.611], [1.308, 10.353, 15.295], [3.357, 9.997, 15.966], [5.097, 4.968, 15.656], [5.394, 6.734, 17.009], [7.401, 6.271, 19.675], [5.233, 8.209, 18.167], [8.433, 4.217, 16.566], [9.376, 6.384, 21.285], [2.005, 6.328, 21.524], [3.455, 0.99, 17.463], [7.26, 1.819, 11.752], [6.687, 6.17, 12.27], [7.354, 6.183, 16.51], [1.39, 1.404, 16.926], [5.93, 4.764, 19.926], [5.304, 3.289, 15.135], [3.498, 9.508, 11.267], [2.139, 6.07, 18.768], [4.311, 0.416, 21.051], [4.025, 5.058, 20.813], [9.696, 0.337, 15.583], [8.707, 8.296, 15.846], [4.981, 2.432, 16.824], [9.218, 3.519, 22.335], [2.772, 8.073, 17.999], [5.311, 8.242, 12.694], [6.445, 3.841, 13.349], [7.929, 0.893, 15.474], [5.33, 2.919, 19.782], [2.17, 4.83, 20.112], [2.704, 3.035, 19.709], [3.868, 2.122, 14.425], [5.659, 8.566, 22.045], [4.169, 8.536, 14.551]]}, "structure_after_r2SCAN": {"cell_angstrom": [10.5, 10.5, 31.0], "elements": "Si O O Si Si O O O O Si O O O Si O Si O Si O O O O Si O Si Si Si Si O O Si O O O Si Si Si Si O O O O Si O O O Si O O O O O O O O Si O O O O O O O O O Si O Si O Si O Si O O O Hf O O Hf O Hf Hf Hf O O Hf Hf O Hf O O O Hf O Hf O O O O O Hf Hf O O Hf O Hf O O O O O O Hf Hf O O Hf O O O O O Hf O Hf O O O Hf O Hf O O O Hf Hf O O Hf O O O O O Nb Tm O O Nb O O Tm O O Tm O Tm O O Nb Nb O O O O O O O O Tm O O Nb O Nb O O O Tm", "tags": "011110101110101011011100011100110011010010000101001111111101111000100001212211212121211222211211112122212211112111122122121122222212211212112121111111111111111111111111111111111111", "positions_angstrom": [[6.169, 8.598, 8.51], [0.901, 10.087, 11.527], [9.813, 3.146, 9.779], [9.885, 9.895, 10.929], [7.827, 2.953, 12.59], [3.147, 6.063, 6.751], [2.596, 5.328, 11.129], [7.966, 6.501, 6.007], [5.308, 8.127, 9.814], [7.363, 0.203, 12.203], [7.3, -0.211, 16.611], [3.481, 0.656, 8.17], [2.85, 3.93, 13.373], [1.668, 5.991, 7.441], [6.257, 10.038, 11.264], [1.436, 3.488, 6.142], [7.415, 3.519, 18.15], [2.822, 2.315, 13.424], [7.749, 8.847, 8.701], [7.472, 2.471, 15.441], [4.976, 1.399, 10.138], [1.616, 7.627, 11.356], [9.06, 3.06, 6.487], [9.16, 4.525, 7.132], [2.323, 1.757, 8.358], [9.941, 4.157, 11.032], [3.626, 4.81, 12.244], [1.512, 6.308, 10.466], [2.502, 4.258, 5.129], [5.231, 5.897, 5.351], [8.597, 7.678, 9.5], [8.408, 4.219, 11.69], [0.892, 1.212, 8.88], [1.892, 6.64, 8.921], [5.124, 8.894, 11.235], [10.572, 2.936, 13.718], [6.396, 6.218, 6.495], [2.122, 9.051, 11.893], [6.425, 4.864, 7.432], [9.197, 1.808, 7.521], [7.029, 0.243, 13.8], [5.918, 7.503, 7.35], [6.14, 3.351, 6.855], [2.119, 2.193, 6.806], [5.834, 2.175, 7.924], [2.889, 2.816, 9.471], [3.899, 4.96, 5.778], [3.011, 9.589, 18.707], [10.445, 3.09, 5.547], [4.702, 3.563, 6.106], [2.387, 8.916, 13.496], [3.091, 1.74, 11.935], [0.057, 5.572, 10.575], [0.362, 3.613, 12.254], [4.523, 5.866, 13.012], [3.896, 2.442, 10.704], [4.568, 3.791, 11.332], [9.291, 0.551, 9.947], [7.493, 2.953, 5.972], [6.261, 7.472, 15.241], [7.705, 6.872, 10.55], [9.839, 8.474, 10.183], [9.086, 2.248, 13.43], [9.209, 6.753, 8.339], [0.376, 6.528, 6.52], [5.028, 0.92, 8.589], [8.798, 9.94, 12.136], [9.854, 1.72, 9.003], [5.696, 10.062, 8.089], [9.309, 6.097, 6.89], [1.32, 4.409, 7.501], [7.795, 6.911, 15.113], [7.967, 9.526, 23.944], [6.434, 5.552, 21.593], [2.714, 1.79, 25.71], [6.218, 3.162, 24.235], [9.673, 0.482, 21.944], [7.997, 8.455, 20.033], [4.469, 5.746, 25.337], [2.525, 0.633, 21.662], [2.717, 3.16, 24.237], [10.686, 1.262, 17.964], [9.717, 8.412, 24.237], [8.27, 3.517, 20.435], [6.22, 4.6, 25.761], [5.977, 8.991, 19.796], [0.97, 7.079, 21.695], [7.966, 7.0, 23.753], [0.969, 5.747, 25.337], [0.964, 6.999, 23.753], [9.717, 7.042, 25.71], [6.219, 2.637, 22.123], [9.89, 7.941, 17.419], [6.219, 9.85, 25.76], [6.995, 1.476, 18.184], [1.164, 8.114, 16.679], [4.017, 6.649, 16.247], [8.019, 0.695, 19.913], [2.714, 7.04, 25.712], [10.25, 3.385, 18.215], [2.716, 8.411, 24.239], [7.969, 5.747, 25.336], [4.462, 6.999, 23.754], [9.922, 9.754, 18.279], [0.967, 0.498, 25.335], [0.967, 9.525, 23.947], [0.955, 1.992, 21.621], [4.296, 7.761, 20.12], [2.727, 3.07, 22.092], [0.992, 8.55, 20.29], [0.963, 1.749, 23.751], [8.089, 6.378, 13.66], [9.977, 6.112, 18.254], [8.135, 1.886, 21.646], [7.983, 6.915, 21.452], [9.717, 9.85, 25.761], [4.461, 1.749, 23.751], [4.552, 6.492, 21.701], [0.969, 4.276, 23.948], [2.718, 9.849, 25.761], [2.762, 8.16, 22.19], [6.215, 1.792, 25.706], [5.662, -0.051, 18.521], [9.654, 9.742, 20.424], [2.72, 4.599, 25.762], [4.468, 0.498, 25.335], [9.714, 1.792, 25.706], [4.468, 4.275, 23.947], [6.215, 7.041, 25.709], [9.718, 3.163, 24.235], [10.375, 3.795, 15.029], [7.968, 0.498, 25.334], [4.467, 9.525, 23.947], [0.493, 0.977, 19.88], [0.826, 3.817, 20.399], [6.217, 8.413, 24.236], [4.378, 1.885, 21.359], [7.963, 1.751, 23.75], [8.924, 1.602, 17.097], [2.941, 9.504, 20.684], [9.718, 4.6, 25.761], [9.645, 8.222, 22.076], [7.968, 4.278, 23.945], [5.482, 5.129, 18.425], [1.326, 1.837, 13.905], [9.629, 4.681, 19.554], [1.522, 9.834, 15.283], [3.579, 9.323, 15.94], [5.28, 4.495, 15.7], [5.729, 6.255, 16.941], [7.878, 5.75, 19.649], [5.834, 7.73, 18.061], [8.853, 3.843, 16.535], [9.933, 5.865, 21.13], [2.524, 5.789, 21.433], [3.878, 0.431, 17.299], [7.387, 1.736, 11.648], [6.697, 6.066, 12.182], [7.636, 5.729, 16.29], [1.745, 0.891, 16.836], [6.405, 4.272, 19.881], [5.594, 2.874, 15.116], [3.578, 9.425, 11.259], [2.542, 5.562, 18.688], [4.838, -0.105, 20.945], [4.531, 4.551, 20.723], [9.949, -0.061, 15.232], [8.896, 7.905, 15.748], [5.385, 1.938, 16.78], [9.75, 2.967, 22.224], [2.962, 7.626, 17.828], [5.499, 8.016, 12.525], [6.565, 3.584, 13.373], [8.228, 0.58, 15.333], [5.826, 2.405, 19.721], [2.676, 4.307, 20.011], [3.22, 2.522, 19.608], [4.006, 1.86, 14.438], [6.203, 8.045, 21.92], [4.297, 7.836, 14.376]]}, "notes_on_the_results": {"known_limit": "Where our DFT code holds a lanthanide's 4f shell in the core, it uses pslibrary's PAW files with an added f projector. That projector was set by agreement with VASP, so a repeat in VASP isn't wholly independent. "}, "run_times": ["melt and quench of 2 cells with the learned potential PET-MAD, 64 runs (180 atoms): 2,581 to 5,042 s each on 4 vCPUs (AMD EPYC, Intel Xeon).", "r²SCAN relaxation in our DFT code, 128 runs (180 atoms): 157 to 736 s each on 16 vCPUs (AMD EPYC, Intel Xeon).", "HSE06 single point in our DFT code, 4 runs (180 atoms): 952 to 1,019 s each on 16 vCPUs (AMD EPYC)."]}